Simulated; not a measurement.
{"formula": "AcInIO6", "space_group": "P312", "property": "magnetic ground state among collinear orders", "method": {"name": "r²SCAN", "program": "dft", "known_error": "On oxides and halides that come out as metals without a U in our tests, it told rightly whether a magnet has a net moment or is an antiferromagnet in 25 of 44, and gave moments to 32 of 38 that have no magnetic order."}, "notes": ["The moments are spins alone, and a site's is that within a sphere whose radius is about 0.4 of its atom's shortest bond.", "The values with spin–orbit coupling rest on a further run, with no atom moved and the spins started along c. All the others leave it out.", "The polarisation is averaged over about 0.1 eV.", "Without a U, r²SCAN can turn an insulating oxide or halide with moments into a metal.", "r²SCAN can give a metal moments that are too large, or that the real one lacks, and can choose the wrong order."], "caution": "Some of these results are doubtful; see the notes after them.", "values": {"magnetic_order": "ferromagnetic", "kind_of_order_is_decided_in_this_method": false, "net_moment_μB_per_formula_unit": 0.97, "magnetisation_T": 0.081, "site_moments_μB": {"I": 0.11, "O": 0.12}, "spin_polarisation_at_fermi_level_percent": 90, "with_spin_orbit": {"net_spin_moment_μB_per_formula_unit": 0.99}, "without_it_on_the_same_k_points": {"net_spin_moment_μB_per_formula_unit": 0.99}, "list_of_orders": [{"order": "parallel spins", "energy_meV_per_magnetic_atom": 0}, {"order": "no moments", "energy_meV_per_magnetic_atom": 14.5}]}, "structure": {"cell": {"a": 5.509, "c": 5.343}, "sites": [["In", "1a", 0, 0, 0], ["Ac", "1d", "1/3", "2/3", 0.5], ["I", "1e", "2/3", "1/3", 0], ["O", "6l", 0.3554, 0.0464, 0.787]], "relaxed_in": "r²SCAN", "starting_structure": "a calculated one from the Alexandria database"}, "ground_state": {"method": "r²SCAN", "program": "dft", "energy_above_hull_meV_per_atom": 93}, "notes_on_the_results": {"notes": ["By their coarse meshes of k-points, the list's energies can be several meV off.", "One spin's valence bands overlap the other's conduction bands, or nearly do, so the crystal isn't a half-metal. For that and for its polarisation, the Fermi level is found with no smearing, since smearing would put it beyond both of those edges.", "The magnetic order is undecided, since a rougher run with opposed spins, which are slight within the atomic spheres, ended near or below parallel spins and wasn't followed up. The values are for the lowest of the other states.", "No state is clearly lower than this one, of those found from seven collinear starts. The list's distances and energies, per I or O atom, are from rougher runs with fewer k-points, on the structure relaxed from parallel spins. With the two compared states relaxed and with the full k-points, the best other state lies 14.0 meV per I or O atom higher. One rougher run, whose opposed spins are slight within the atomic spheres, ended 1.6 meV per I or O atom below parallel spins, and isn't counted among the other states. So parallel spins may lead by less or not at all.", "The majority spin has a gap of 2.92 eV, with the Fermi level within 0.05 eV of its lower edge."]}}